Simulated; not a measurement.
{"formula": "BaCo2Ge2", "space_group": "I4/mmm", "property": "orbital make-up of the electronic states", "method": {"name": "r²SCAN, with Löwdin's projections of the states", "program": "our DFT code", "known_error": "In our tests on 61 crystals, our DFT code and VASP agreed within 0.05 eV on a centre and 1 point on a share nine times in ten, but another choice of orbitals often changes a share by 10 to 60% of itself, and typically moves a centre by 0.1 eV, or by 0.3 for an early metal's d and 0.7 for a metal's p."}, "notes": ["Our DFT code projects the states on free atoms' orbitals, made orthogonal by Löwdin's method, and our own script averages over energy, so counts and shares are approximate.", "A shell's centre is the mean energy of the middle 80% of its filled states, over all its element's atoms, and its marks are the means around their 10% and 90% points. Its count includes its share of the bonds, so a formally empty shell has one too.", "Energies are from the Fermi level, and states are counted down to −12 eV, or −17 for Ba 5p, Ge 4s and Ge 4p. A shell may have gaps between its marks, so its centre is a mean and needn't be a level. Weight in a distant band can pull a mark far out, and the centre too.", "Densities of states are of both spins, and are converged to about 5%, except beside narrow peaks and in dips. Those at the Fermi level are averaged over about 0.1 eV, so beside a steep edge they take in its tail.", "The rest of the states lies in shells that aren't named, such as most elements' outer s, or in no orbital, as between the atoms. Most metals' empty p shells aren't projected on, so their neighbours' counts and shares take in part of that weight.", "The empty d shell of Ba is projected on for the shares, and not for the counts.", "The d shell of Ba is wide enough to take in part of the neighbours' states, so its weight at the Fermi level can be too high.", "These states are calculated without spin–orbit coupling, which would split Ba 5p.", "The remaining notes are on the crystal's structure and ground state.", "r²SCAN puts the magnetic metals Cr, Fe and Co too low in energy beside many of their compounds, so one that has been made can seem unstable, most of all where that element is among its competing phases.", "r²SCAN can give a metal moments that are too large, or that the real one lacks, and can choose the wrong order."], "caution": "The crystal's structure or ground state is in some doubt; see the notes after the results.", "values": {"filled_shells": {"Ba 5p": {"electrons_per_atom": 6.0, "centre_eV": -13.55, "lower_mark_eV": -13.9, "upper_mark_eV": -12.7}, "Co 3d": {"electrons_per_atom": 7.9, "centre_eV": -2.04, "lower_mark_eV": -3.6, "upper_mark_eV": -0.7}, "Ge 4s": {"electrons_per_atom": 1.6, "centre_eV": -8.72, "lower_mark_eV": -10.0, "upper_mark_eV": -4.9}, "Ge 4p": {"electrons_per_atom": 3.4, "centre_eV": -2.78, "lower_mark_eV": -5.1, "upper_mark_eV": -0.9}}, "states_at_the_fermi_level_per_eV_per_atom": 0.29, "mean_states_per_eV_per_atom_in_ranges_from_the_fermi_level": {"−1.5 to 0 eV": 0.95, "−0.3 to 0 eV": 0.35, "0 to 0.3 eV": 0.3, "0 to 1.5 eV": 0.68}, "shares_at_the_fermi_level_percent": {"Co 3d": 51, "Ge 4p": 28, "Ba 5d": 11, "Ge 4s": 4, "the rest": 6}, "states_at_the_fermi_level_per_eV_per_atom_of_its_element": {"Ba 5d": 0.16, "Co 3d": 0.37, "Ge 4s": 0.032, "Ge 4p": 0.2}}, "structure": {"cell": {"a": 4.106, "c": 11.968}, "sites": [["Ba", "2a", 0, 0, 0], ["Co", "4d", 0, 0.5, 0.25], ["Ge", "4e", 0, 0, 0.3439]], "relaxed_in": "r²SCAN", "starting_structure": "a calculated one from the Materials Project"}, "ground_state": {"method": "r²SCAN", "program": "our DFT code", "energy_above_hull_meV_per_atom": 53, "magnetic_order": "antiferromagnetic"}, "notes_on_the_results": {"notes": ["Within 1.5 eV of the Fermi level the density of states, per eV and atom and averaged over about 0.1 eV, is highest (1.59) at −0.75 eV. It stays above half of that from −1.88 to −0.48 eV. Within 1.5 eV of the Fermi level it is lowest (0.29) at +0.10 eV.", "The remaining notes are on the crystal's structure and ground state.", "In its magnetic order, a distortion strains the crystal by up to 0.6%, which is averaged out in the structure that is given."]}, "run_times": {"this_property": ["Our DFT code, r²SCAN single point with density of states, 2 runs (10 atoms, 294 k-points, 1,859-point k-mesh for the density of states, spin-polarised): 61 to 66 s each on 16 vCPUs (AMD EPYC).", "Of these, the runs added for the analysis of the shells (methods run: r²SCAN) used 18 vCPU-minutes.", "Of these, the runs added for the analysis of the Fermi level (methods run: r²SCAN) used 16 vCPU-minutes.", "A calculation may also rest on runs that weren't added for it."]}}